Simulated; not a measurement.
{"formula": "Ni2Pt8Au", "space_group": "C2/m", "property": "magnetic ground state among collinear orders", "method": {"name": "r²SCAN", "program": "dft", "known_error": "On metals of V to Ni other than oxides and halides in our tests, it told rightly whether a magnet has a net moment or is an antiferromagnet in 82 of 96, made strong magnets' net moments 14% too large on average, and gave moments to 13 of 22 that have no magnetic order. Its competing phases and elements may have used any of our builds. Put on one zero, their energies agreed within 0.13 meV per atom in nine of ten, but about one magnetic run in fifty ended in another state."}, "notes": ["The moments are spins alone, and a site's is that within a sphere whose radius is about 0.4 of its atom's shortest bond.", "A label such as Pt1 counts that element's sites, in the structure's order.", "The values with spin–orbit coupling rest on a further run, with no atom moved and the spins started along c. All the others leave it out.", "Moments that are too large can reverse the polarisation's sign, as they do in iron.", "In our tests r²SCAN made most magnetic metals' net moments too large, a few by over half. A weak moment can be several times too large, and even a large one may not be real."], "caution": "Some of these results are doubtful; see the notes after them.", "structure": {"cell": {"a": 14.109, "b": 3.87, "c": 6.212, "beta": 106.05}, "sites": [["Ni", "4i", 0.2724, 0, 0.3602], ["Pt", "4i", 0.0991, 0, 0.4641], ["Pt", "4i", 0.1839, 0, 0.919], ["Pt", "4i", 0.3537, 0, 0.7924], ["Pt", "4i", 0.451, 0, 0.2769], ["Au", "2a", 0, 0, 0]], "relaxed_in": "r²SCAN", "starting_structure": "a calculated one from the Alexandria database"}, "values": {"magnetic_order": "ferromagnetic", "kind_of_order_is_decided_in_this_method": true, "net_moment_μB_per_formula_unit": 4.04, "magnetisation_T": 0.29, "site_moments_μB": {"Ni": 1.15, "Pt1": 0.25, "Pt2": 0.22, "Pt3": 0.29, "Pt4": 0.19, "Au": 0.03}, "spin_polarisation_at_fermi_level_percent": -24, "with_spin_orbit": {"sizes_of_spin_moments_μB": {"Ni": 1.1, "Pt": 0.22}, "net_spin_moment_μB_per_formula_unit": 3.77}, "without_it_on_the_same_k_points": {"sizes_of_spin_moments_μB": {"Ni": 1.15, "Pt": 0.24}, "net_spin_moment_μB_per_formula_unit": 4.05}, "list_of_orders": [{"order": "parallel spins", "energy_meV_per_magnetic_atom": 0}, {"order": "spins opposed in none of the Ni–Ni pairs at 2.79 Å, none at 4.76 Å and all at 6.17 Å", "energy_meV_per_magnetic_atom": 12.2}, {"order": "spins opposed in none of the Ni–Ni pairs at 2.79 Å, half at 4.76 Å and all at 6.17 Å", "energy_meV_per_magnetic_atom": 26}, {"order": "spins opposed in none of the Ni–Ni pairs at 2.79 Å, all at 4.76 Å and none at 6.17 Å", "energy_meV_per_magnetic_atom": 28}, {"order": "spins opposed in all of the Ni–Ni pairs at 2.79 Å, none at 4.76 Å and none at 6.17 Å", "energy_meV_per_magnetic_atom": 33}]}, "ground_state": {"method": "r²SCAN", "program": "dft", "energy_above_hull_meV_per_atom": 36}, "notes_on_the_results": {"notes": ["By their coarse meshes of k-points, the list's energies can be several meV off.", "The polarisation is averaged over about 0.1 eV, and is negative since it favours the minority spin.", "This is the lowest state found from 14 collinear starts. The list's distances and energies, per Ni, are from rougher runs with fewer k-points, on the structure relaxed from parallel spins. With the two compared states relaxed and with the full k-points, the best other state lies 11.0 meV per Ni higher. The list leaves out further states, from +38 up."]}}